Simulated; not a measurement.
{"formula": "CdCN2", "space_group": "R-3m", "property": "point defect", "of": {"defect": "Gd on Cd's site"}, "method": {"name": "HSE06 supercell at one k-point, with the atoms held where r²SCAN left them after a search in PBEsol, and corrected for its size, with the 4f electrons of Gd held in the core, as many as Gd³⁺ has", "program": "VASP 6.6.1, with our DFT code for the band gap and the permittivities, and pydefect 0.10.1 for the correction", "known_error": "This sort of defect wasn't checked systematically, but donors' levels deeper than 0.1 eV were 0.3 eV from measured ones on average, and anion vacancies' 0.5 eV; any level at which the 4f shell of Gd gains or loses an electron is missing, and so is any charge that needs one."}, "notes": ["Charges from +1 to −1 were calculated, in a supercell of 64 atoms whose images lie 9.5 Å apart. There, at one mean-value k-point, away from Γ, VASP relaxed eight defect structures with PBEsol, and then, with r²SCAN, the best at each charge that the defect held. A relaxation stops, often at its first step in the second functional, once it is predicted to gain under 4 meV more in the first or 8 meV in the second, and that gain is counted. One that runs out of steps may have up to 50 meV left. The size correction (after Kumagai and Oba) uses a static permittivity of 8.1 to 16.9 by axis.", "The 4f electrons of Gd are held in the core, so any band edge, level or trapping that they would bring is left out.", "This Gd has its usual valence at a charge of +1, so at −1 the last electrons may be trapped on the host's atoms beside it. Only the nearest neighbours are listed, so longer bonds may be left out.", "The remaining notes are on the crystal's structure and ground state.", "The gap in r²SCAN is typically 20 to 30% too narrow, by our tests."], "caution": "Some of these results are doubtful; see the notes after them.", "values": {"host_band_gap_eV": 3.63, "stable_charges": null, "transition_levels": [{"charges": "+1/-1", "above_valence_band_eV": null, "below_conduction_band_eV": null}]}, "structure": {"cell": {"a": 3.547, "c": 14.549}, "sites": [["Cd", "3a", 0, 0, 0], ["C", "3b", 0, 0, 0.5], ["N", "6c", 0, 0, 0.4156]], "relaxed_in": "r²SCAN", "starting_structure": "a measured one from the Crystallography Open Database"}, "ground_state": {"method": "r²SCAN", "program": "our DFT code", "energy_above_hull_meV_per_atom": 0, "magnetic_order": "none"}, "notes_on_the_results": {"notes": ["VASP then ran HSE06 on three of the defect's structures and on the perfect cell, with the atoms held. Those are the states that were stable in r²SCAN or might become so, and the hybrid hasn't tested any other charge. The valence-band top is the perfect cell's highest level, moved by r²SCAN's step from its k-point to the true top, and the gap of 3.6 eV is HSE06's by our DFT code.", "As the Fermi level rises through the gap, the defect's charge seems to go from +1 to −1. (+1/−1) isn't settled: at a charge of 0, the study in r²SCAN, with self-interaction taken out, traps its electron, and the hybrid binds it less than that study does, and by under 0.6 eV if at all, on a structure from that study. Whatever that state's energy, the charges +1 and −1 cross 3.24 eV above the valence-band top and 0.39 eV below the conduction-band bottom, so the donor level is at least that deep. The charge of −1 may not be stable at all, since the state at a charge of 0 may lie lower.", "Counting from the valence-band top, the study from r²SCAN's energies, in the same gap, has (+1/0) at 3.10 eV; (0/−1) unsettled at 3.12 eV. That study's energy at a charge of 0 isn't plain r²SCAN's, whose self-interaction tends to spread a carrier. The trapped electron's energy is taken from its orbital, as calculated in the same structure without that carrier. Not all of that study's levels are settled.", "At a charge of +1, it has 6 N at 2.37 Å, where Cd had 6 N at 2.37 Å. At a charge of −1, it has 6 N at 2.29 to 2.59 Å and 1 C at 2.44 Å, where Cd had 6 N at 2.37 Å, and lies 0.4 Å off the site.", "With self-interaction taken out, the study in r²SCAN traps an electron 0.53 eV from the conduction-band bottom, at a charge of 0. Methods can differ by half an eV or more on such a carrier, even on one structure.", "These further numbers aren't settled. A state at a charge of 0 isn't counted, since a carrier is bound less than in r²SCAN with its self-interaction taken out. If it is counted, then by HSE06's own states, at +1, 0 and −1, the metastable (+1/0) lies 0.20 eV below the conduction-band bottom.", "HSE06 often makes so wide a gap too narrow, by a few tenths of an eV or, in the widest, by over 2 eV, so levels may lie further from one edge or both than is given, and one just inside the true gap may be missed."]}, "run_times": {"this_property": ["Our DFT code, r²SCAN single point (4 atoms, 196 k-points): 4 s on 4 vCPUs (AMD EPYC).", "Our DFT code, HSE06 single point with band energies (4 atoms, 196 k-points, bands at 2 k-points): 13 s on 16 vCPUs (AMD EPYC).", "Our DFT code, r²SCAN single point with band energies (4 atoms, 320 k-points, bands at 4 k-points): 4 s on 4 vCPUs (AMD EPYC).", "Our DFT code, r²SCAN DFPT Γ-point phonons, permittivity and Born charges with their ground state (4 atoms, 320 k-points, further k-points of its own for the field's response): 14 s on 4 vCPUs (AMD EPYC).", "pydefect, finite-size charge corrections, 13 runs: 2 to 5 s each on 4 vCPUs (AMD EPYC), summing to 40 s.", "Its runs, timed or not, include those on the perfect crystal, and the semilocal search for the defect's structures."]}}